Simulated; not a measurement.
{"formula": "Y2NiZn16", "space_group": "R3m", "property": "Bader charges", "method": {"name": "r²SCAN, with Bader's analysis of the density", "program": "our DFT code", "known_error": "In our tests on over 100 crystals, our DFT code's and VASP's mean charges of an element differed by 0.01 e in the median, and by about 0.3 e at most, in perchlorates, where our DFT code's match a calculation with all the electrons."}, "notes": ["Sites are numbered by element in the order of the structure's list, and are given only where an element's atoms differ by 0.05 e or more.", "A Bader charge is not an oxidation state: in a salt it's usually smaller, and in an alloy it also counts how the atoms share the space.", "Our own script averages the atoms' charges, and gives any maximum of the density on a bond between two like atoms of a non-metal or metalloid to those atoms.", "Electrons between the atoms, as in an electride, count as an atom's unless the density has a maximum there."], "structure": {"cell": {"a": 8.803, "c": 12.932}, "sites": [["Y", "3a", 0, 0, 0], ["Y", "3a", 0, 0, 0.3311], ["Ni", "3a", 0, 0, 0.5645], ["Zn", "3a", 0, 0, 0.7595], ["Zn", "9b", 0.1617, 0.8383, 0.4956], ["Zn", "9b", 0.1652, 0.8348, 0.1493], ["Zn", "9b", 0.1709, 0.8291, 0.8442], ["Zn", "18c", 0.0442, 0.3773, 0.3284]], "relaxed_in": "r²SCAN", "starting_structure": "a calculated one from the Alexandria database"}, "values": {"mean_charges_e": {"Y": 1.64, "Ni": -0.38, "Zn": -0.18}, "charges_of_unlike_sites_e": {"Zn1": -0.07, "Zn2": -0.13, "Zn3": -0.2, "Zn4": -0.25, "Zn5": -0.18}, "mean_basin_volumes_Å3": {"Y": 16.3, "Ni": 14.6, "Zn": 15.1}}, "ground_state": {"method": "r²SCAN", "program": "our DFT code", "energy_above_hull_meV_per_atom": 25, "magnetic_order": "none"}, "run_times": {"this_property": ["Our DFT code, r²SCAN single point with Bader charges (19 atoms, 400 k-points): 31 s on 16 vCPUs (AMD EPYC)."]}}